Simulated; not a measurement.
{"formula": "Cs3Pu2Cl8", "space_group": "P-1", "property": "refractive index and optical absorption", "method": {"name": "r²SCAN+rVV10 by independent particles, moved to HSE06's gap, without excitons, local fields, phonons or spin–orbit coupling", "program": "dft", "known_error": "We have no test on magnets, and in our tests on 54 other crystals with direct gaps over 1.2 eV, it missed the refractive index measured below the gap by 3% on average."}, "notes": ["Spin–orbit coupling, which is left out, splits a partly filled f shell, and may change the gap and this spectrum markedly.", "The onsets share the error of HSE06's gap. We have no test on such magnets, and in our tests on four magnetic dioxides of actinides HSE06 missed the measured gap by 0.3 eV on average.", "Coordinates of k are in the reciprocal axes of the conventional cell.", "The remaining notes are on the crystal's structure and ground state.", "A partly filled 5f shell has several states in r²SCAN, and a calculation can end in one that is up to 0.1 eV per atom above the lowest, with another gap and another ranking of the magnetic orders. In our tests, r²SCAN put plutonium's dihalides, Pu₂Cl₅ and Pu₂Br₅ 50 to 150 meV per atom below mixtures of the metal and the trihalide. That is doubtful, since a study of the phase diagram of Pu and PuCl₃ found no lower chloride (Los Alamos report LADC-5728).", "r²SCAN puts the filled 5f levels of plutonium too high and the empty ones too low, so the real gap may be much wider than r²SCAN's, as it was by 1.5 to 2 eV in our tests of three dioxides.", "r²SCAN+rVV10 can choose the wrong magnetic order, or give one to a crystal that really has none."], "caution": "Some of these results are doubtful; see the notes after them.", "structure": {"cell": {"a": 7.319, "b": 7.234, "c": 9.982, "alpha": 112.69, "beta": 90.79, "gamma": 108.92}, "sites": [["Cs", "1a", 0, 0, 0], ["Cs", "2i", 0.398, 0.7581, 0.1748], ["Pu", "2i", 0.2513, 0.4864, 0.6078], ["Cl", "2i", 0.0524, 0.7699, 0.6355], ["Cl", "2i", 0.0952, 0.3481, 0.8175], ["Cl", "2i", 0.4775, 0.2375, 0.4975], ["Cl", "2i", 0.5392, 0.7484, 0.8506]], "relaxed_in": "r²SCAN+rVV10", "starting_structure": "a calculated one from the Alexandria database"}, "values": {"refractive_index_at_long_wavelengths": 2.16, "electronic_permittivity": 4.93, "refractive_index_at_589_nm": 1.76, "refractive_index_at_589_nm_by_polarisation": {"at 41° from a": 1.64, "at 43° from b": 1.81, "at 44° from c": 1.83}, "birefringence_at_long_wavelengths": 1.171, "birefringence_at_589_nm": 0.183, "abbe_number": null, "onset_of_direct_absorption_at_1_per_μm_eV": 0.57, "onset_above_band_gap_eV": 0.01, "onset_of_direct_absorption_at_10_per_μm_eV": 0.66, "direct_absorption_at_589_nm_per_μm": 0.85, "efficiency_of_an_ideal_solar_cell_0.5_μm_thick_by_direct_absorption_percent": 8.5}, "ground_state": {"method": "r²SCAN+rVV10", "program": "dft", "energy_above_hull_meV_per_atom": 34, "magnetic_order": "ferromagnetic", "kind_of_order_is_decided_in_this_method": false}, "notes_on_the_results": {"notes": ["Every transition is moved up by 0.35 eV, which makes the least direct gap 0.57 eV, as in HSE06. That is also its band gap, to within 0.02 eV.", "The transition across r²SCAN+rVV10's least direct gap, at the zone-boundary point k = (0.5, 0, 0), is weak: its Kane energy 2|p|²/m is 0.03 eV, as a mean over polarisations. No transition at that point up to 3.0 eV higher has a mean Kane energy of 1 eV. But absorption is strong just above that gap, so the transition across the least direct gap doesn't describe the edge.", "Some polarisation reaches 1 per μm at 0.57 eV, and each has done so by 2.48 eV. But they don't all reach it at once until 2.63 eV.", "Up to 8 eV, the mean ε₂, smoothed by 0.1 eV, has peaks of 6.2 at 0.6 eV and 0.95 at 3.0 eV.", "Light of 589 nm lies above the direct gap, so the index there is the real part of a complex one, which we haven't tested and which can change fast with the wavelength. The mean index rises by 0.0748 from 656 to 486 nm, for an Abbe number of 10.2, which doesn't count, since the crystal absorbs at or near those wavelengths.", "The mean indices, the absorption, its onsets and the efficiency are from n and k averaged over the three principal polarisations, whose permittivities are the eigenvalues of the complex tensor. The electronic permittivity is the mean of those eigenvalues in the static limit, and so needn't be the mean index squared. At 589 nm the three polarisations have indices of 1.65, 1.81 and 1.82, and coefficients 4πk/λ of 1.6, 0.93 and 0.03 per μm. The onsets that are given for single polarisations are for linear ones, which needn't be these. Where the polarisations differ much, a real film or powder can be far from their mean, depending on its grains' size and orientation.", "Sunlight (AM1.5G) offers 64.6 mA/cm² above the band gap of 0.56 eV, of which a film 500 nm thick on a mirror, with no reflection at its front, absorbs 33.7. With only the radiative loss of a perfect absorber with that gap, a film's efficiency would be 8.5%. That is as uncertain as the absorption near the edge.", "At photon energies where a polarisation has a negative ε₁ and an ε₂ under 0.05, it reflects light and hardly absorbs it, so its k counts as zero in the absorption, the onsets and the efficiency. That holds for a uniform film, and for these smeared lines, which have no far tails. Lines with tails could absorb much of that light, and so could a film of very fine grains, unless all three ε₁ are negative. Counting that k would raise the efficiency from 8.5 to 9.5%. Part of the solar current comes from photon energies at which a polarisation has a negative ε₁, and a flat face would reflect over 90% of its light. Leaving those k out would lower the efficiency from 8.5 to 7.3%.", "The shift exceeds the gap that it corrects, so the strength of the absorption near the edge is uncertain. Where that absorption is strong, the index is uncertain too, even at long wavelengths. In a magnet one shift for all transitions is crude, and those within an ion's own shell, which colour many such crystals, are missing. With Pu, spin–orbit coupling could lower the edge by anything from almost nothing to about 1.2 eV, and no value from this spectrum is corrected for that. If p, d or f levels of Pu form a band edge, spin–orbit coupling mixes them, which can brighten a weak or forbidden transition, though not one that parity forbids, and can shrink the spread between polarisations. r²SCAN+rVV10 misplaces the f levels of Pu, so the transitions from or to them are unreliable.", "The remaining notes are on the crystal's structure and ground state.", "The crystal's relaxation moved far from the starting structure.", "The ground state's moments on plutonium are the spins alone, without the orbital moments that spin–orbit coupling brings. The real moments on plutonium, and their order, may be quite different, or they may vanish.", "The magnetic order is undecided, since the lowest states are too close to rank with confidence."]}, "run_times": {"this_property": ["HSE06 single point with band energies, 3 runs (13 atoms, 18 k-points, spin-polarised): from 8.8 min (bands at 7 k-points) to 13 min (bands at 6 k-points) on 16 vCPUs, summing to 33 min.", "PBEsol+U single point, 2 runs (13 atoms, 8 k-points, spin-polarised): 19 s to 2.0 min each on 4 vCPUs (Intel Xeon).", "PBEsol+U search for the lowest filling of the orbitals (13 atoms, 8 k-points, spin-polarised, light settings): 88 s on 4 vCPUs (Intel Xeon).", "r²SCAN+rVV10 single point with independent-particle optics (13 atoms, 96 k-points, 102 empty bands, k·p interpolation between the k-points, spin-polarised): 26 min on 32 vCPUs (Intel Xeon).", "r²SCAN+rVV10 single point with independent-particle optics (13 atoms, 96 k-points, 1 k-point for the optics, 42 empty bands, spin-polarised): 10 min on 16 vCPUs (Intel Xeon).", "Together these used 25 vCPU-hours."]}}